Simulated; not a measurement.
{"material": "amorphous Nb₂O₅ on 4H-SiC", "family": "amorphous insulators on GaN and silicon carbide", "design": {"channel": "4H-SiC", "host": "Nb", "guest": null, "share": 0.4, "nitrogen": 0}, "what": "one cell of amorphous Nb₂O₅", "formula": "Nb28O70", "method": "Quenched from the melt with the learned potential PET-MAD, which also gave the vibrations, and relaxed with its cell in r²SCAN (our DFT code). The gap with vibrations is from one snapshot, so its difference from the gap at rest is noisy. A gap is at Γ. It passes over one filled level for every 20 anions, and up to as many empty ones that are spread over fewer than ten atoms. Our DFT code is version 0.2.0, and VASP is version 6.6.1, in our patched build r10. PET-MAD gives forces in two ways, as the gradient of its energy and by a quicker direct prediction, which needn't agree with it. This cell was quenched with the gradient, and the glasses in the method's own check against measurements with the direct forces. The optical permittivity is from r²SCAN in VASP.", "check_against_measurements": {"summary": "Barriers for holes were compared with 18 photoemission values from three groups, mostly of simple oxides on GaN. A change of insulator within one group's values was 0.63 eV off, against 1.03 eV for predicting no change, but among the metal oxides alone it was hardly better than predicting no change. Barriers for electrons failed the same check (1.6 eV off, no better than no change), and oxynitrides, the interface's own dipole and the other properties are unchecked.", "properties": {"barrier for holes": {"bar": "missed, with an error in a change of 0.63 eV, where 0.5 was allowed and predicting no change gives 1.03", "least_change_taken_as_resolved": "0.65 eV"}}, "failed": {"barrier for electrons": "an error in a change of 1.63 eV, against a bar of 0.50 and 1.60 for predicting no change"}}, "known_limit": "Against 12 measured cases on GaN and SiC, ten of this method's conduction edges were within about 0.8 eV, as often high as low. MgO's was about 3 eV too low, and that of an oxide of Al and Ti 1.5 eV too high. So a change in the barrier for electrons between insulators was no better than predicting none.", "caveats": ["By our own rule, a cell is partly crystallised if its cations' strongest Bragg peak is over half a perfect crystal's. Glassy ones have 0.15 to 0.4 of it, and some lie between.", "The hybrid's gaps of these glasses can miss those of real films by about 2 eV either way. Silica's is 9.9 eV against a measured 8.9 (Afanas'ev and Stesmans, 2000), and MgO's barriers on GaN are 2.3 eV for holes and 0.1 for electrons, against a measured 1.2 and 2.8 (Supardan and colleagues, 2019)."], "quench_ps": 14.4, "partly_crystallised": false, "density_g_cm3": 3.816, "optical_permittivity_zz": 4.08, "gap_ev": {"r2scan": 3.444, "hse06": 4.441, "dielectric_dependent_pbe0": 5.159, "dielectric_dependent_pbe0_with_vibrations": 5.011}, "cations": {"Nb": {"anions_around": 5.357, "median_bond_angstrom": 1.941}}, "largest_force_left_ev_angstrom": 0.029, "structure_from_learned_potential": {"lattice_angstrom": [[11.736, 0.0, 0.0], [0.0, 11.736, 0.0], [0.0, 0.0, 11.736]], "sites_fractional": [["O", 0.7596, 0.123, 0.2748], ["Nb", 0.2338, 0.1682, 0.6474], ["Nb", 0.3154, 0.0284, 0.1496], ["O", 0.3935, 0.1132, 0.2552], ["Nb", 0.9266, 0.9222, 0.44], ["Nb", 0.8509, 0.7787, 0.9626], ["O", 0.5296, 0.7497, 0.9039], ["O", 0.5817, 0.4071, 0.9894], ["O", 0.0819, 0.2606, 0.9037], ["O", 0.2111, 0.3173, 0.7305], ["O", 0.7739, 0.2145, 0.5724], ["O", 0.5606, 0.4029, 0.2754], ["O", 0.7418, 0.6838, 0.6363], ["O", 0.8459, 0.5102, 0.502], ["O", 0.9844, 0.7369, 0.8662], ["Nb", 0.7509, 0.2456, 0.7408], ["O", 0.5844, 0.1876, 0.4102], ["O", 0.35, 0.5272, 0.1731], ["O", 0.922, 0.2905, 0.6988], ["Nb", 0.9942, 0.0085, 0.1435], ["O", 0.899, 0.3136, 0.4091], ["Nb", 0.261, 0.2636, 0.9288], ["O", 0.2801, 0.0051, 0.6456], ["O", 0.8588, 0.9085, 0.8393], ["O", 0.9164, 0.0971, 0.4556], ["O", 0.2366, 0.4001, 0.0021], ["O", 0.0071, 0.4978, 0.7824], ["O", 0.4038, 0.5288, 0.924], ["O", 0.1323, 0.5859, 0.1179], ["Nb", 0.2821, 0.4767, 0.3169], ["O", 0.2512, 0.1233, 0.8153], ["Nb", 0.956, 0.2452, 0.5403], ["O", 0.1339, 0.4335, 0.3181], ["Nb", 0.5114, 0.4313, 0.8463], ["O", 0.3208, 0.4829, 0.4731], ["O", 0.4293, 0.9296, 0.1004], ["O", 0.7763, 0.3463, 0.1306], ["Nb", 0.4973, 0.2477, 0.2896], ["Nb", 0.9822, 0.5507, 0.1161], ["O", 0.33, 0.8268, 0.4936], ["O", 0.6573, 0.872, 0.7696], ["Nb", 0.9817, 0.8677, 0.7487], ["Nb", 0.2896, 0.5674, 0.029], ["O", 0.7305, 0.8798, 0.0094], ["Nb", 0.6404, 0.4384, 0.138], ["O", 0.3, 0.1593, 0.0447], ["O", 0.6187, 0.3256, 0.753], ["Nb", 0.42, 0.8435, 0.956], ["O", 0.5044, 0.7454, 0.6551], ["O", 0.9356, 0.9207, 0.6038], ["Nb", 0.226, 0.8029, 0.3765], ["O", 0.7113, 0.1109, 0.0002], ["O", 0.3698, 0.8699, 0.7923], ["O", 0.4142, 0.4479, 0.6964], ["O", 0.9305, 0.499, 0.2555], ["O", 0.9295, 0.9489, 0.2762], ["Nb", 0.222, 0.9571, 0.8119], ["Nb", 0.6304, 0.7114, 0.7546], ["O", 0.3543, 0.3327, 0.3018], ["O", 0.7566, 0.6915, 0.8765], ["O", 0.1999, 0.5613, 0.6641], ["O", 0.6801, 0.5788, 0.1398], ["O", 0.9592, 0.4441, 0.0006], ["O", 0.0645, 0.9985, 0.7926], ["Nb", 0.4166, 0.8802, 0.6239], ["O", 0.32, 0.2596, 0.556], ["Nb", 0.9884, 0.4663, 0.4104], ["Nb", 0.1027, 0.6325, 0.7706], ["O", 0.2568, 0.9392, 0.9632], ["Nb", 0.9723, 0.3594, 0.8593], ["Nb", 0.758, 0.1869, 0.1255], ["Nb", 0.8734, 0.6594, 0.5441], ["O", 0.5939, 0.5549, 0.7878], ["O", 0.9721, 0.9022, 0.0376], ["O", 0.7419, 0.9717, 0.4573], ["O", 0.5248, 0.9838, 0.9163], ["Nb", 0.6758, 0.9786, 0.8908], ["O", 0.0802, 0.8642, 0.4246], ["O", 0.9791, 0.704, 0.6577], ["Nb", 0.2857, 0.425, 0.6223], ["O", 0.2713, 0.8952, 0.2612], ["O", 0.1461, 0.0425, 0.1631], ["O", 0.4024, 0.3008, 0.8712], ["O", 0.0239, 0.6114, 0.455], ["Nb", 0.7389, 0.1202, 0.4337], ["O", 0.0622, 0.3736, 0.53], ["O", 0.9008, 0.6834, 0.0866], ["O", 0.2439, 0.6544, 0.335], ["O", 0.821, 0.3011, 0.88], ["O", 0.1506, 0.8073, 0.7517], ["O", 0.8556, 0.7762, 0.4342], ["O", 0.5857, 0.2183, 0.162], ["O", 0.3337, 0.7241, 0.0271], ["O", 0.9164, 0.1447, 0.1077], ["O", 0.1813, 0.6077, 0.8988], ["O", 0.7205, 0.0995, 0.7775], ["O", 0.0938, 0.1546, 0.5781], ["O", 0.5135, 0.9815, 0.5849]]}, "structure_after_r2scan": {"lattice_angstrom": [[11.736, 0.106, 0.196], [0.106, 11.48, -0.045], [0.196, -0.045, 12.024]], "sites_fractional": [["O", 0.7785, 0.1516, 0.2643], ["Nb", 0.2446, 0.1713, 0.6477], ["Nb", 0.3183, 0.0304, 0.1689], ["O", 0.407, 0.1158, 0.2628], ["Nb", 0.9221, 0.9314, 0.4405], ["Nb", 0.8468, 0.7721, 0.9601], ["O", 0.5211, 0.7463, 0.902], ["O", 0.5714, 0.4047, 0.9888], ["O", 0.092, 0.249, 0.9052], ["O", 0.2058, 0.3246, 0.7158], ["O", 0.7859, 0.2153, 0.5829], ["O", 0.5511, 0.4179, 0.2689], ["O", 0.7455, 0.6835, 0.643], ["O", 0.8386, 0.5123, 0.5004], ["O", 0.9807, 0.7353, 0.861], ["Nb", 0.7588, 0.2401, 0.7462], ["O", 0.6048, 0.2158, 0.4061], ["O", 0.3382, 0.5248, 0.1687], ["O", 0.9359, 0.2762, 0.707], ["Nb", 0.9951, 0.0027, 0.143], ["O", 0.886, 0.3014, 0.4157], ["Nb", 0.2642, 0.2517, 0.9388], ["O", 0.2833, 0.0008, 0.6458], ["O", 0.8557, 0.9087, 0.8429], ["O", 0.9429, 0.1008, 0.4552], ["O", 0.2342, 0.3948, 0.0034], ["O", 0.0078, 0.4912, 0.7841], ["O", 0.3948, 0.526, 0.9208], ["O", 0.1223, 0.5854, 0.1183], ["Nb", 0.2759, 0.4782, 0.3176], ["O", 0.2558, 0.1251, 0.8114], ["Nb", 0.9668, 0.2414, 0.5497], ["O", 0.1295, 0.4324, 0.3184], ["Nb", 0.5075, 0.4281, 0.8476], ["O", 0.3159, 0.4832, 0.4708], ["O", 0.4161, 0.9269, 0.0998], ["O", 0.7732, 0.3642, 0.1153], ["Nb", 0.5042, 0.2561, 0.291], ["Nb", 0.9762, 0.5398, 0.1155], ["O", 0.3266, 0.811, 0.503], ["O", 0.6539, 0.8711, 0.7766], ["Nb", 0.9766, 0.8708, 0.7441], ["Nb", 0.2801, 0.5666, 0.0302], ["O", 0.7246, 0.8768, 0.01], ["Nb", 0.6283, 0.4487, 0.1299], ["O", 0.3059, 0.1544, 0.0553], ["O", 0.6245, 0.3194, 0.7629], ["Nb", 0.4107, 0.8452, 0.9512], ["O", 0.5069, 0.7357, 0.6592], ["O", 0.9267, 0.9222, 0.6055], ["Nb", 0.2252, 0.8051, 0.3881], ["O", 0.7092, 0.1141, 0.0011], ["O", 0.3697, 0.8681, 0.7901], ["O", 0.4234, 0.4474, 0.6945], ["O", 0.9221, 0.488, 0.2549], ["O", 0.9341, 0.9481, 0.2782], ["Nb", 0.217, 0.9552, 0.8054], ["Nb", 0.6288, 0.709, 0.7568], ["O", 0.3539, 0.3335, 0.3011], ["O", 0.7554, 0.6856, 0.8773], ["O", 0.2053, 0.5644, 0.6675], ["O", 0.6579, 0.5937, 0.1274], ["O", 0.9707, 0.4325, 0.0005], ["O", 0.0597, 0.0036, 0.7844], ["Nb", 0.4159, 0.8714, 0.6232], ["O", 0.3385, 0.2574, 0.559], ["Nb", 0.9729, 0.4637, 0.4047], ["Nb", 0.1001, 0.6291, 0.7747], ["O", 0.2454, 0.9333, 0.951], ["Nb", 0.9811, 0.3487, 0.8596], ["Nb", 0.7674, 0.2001, 0.1124], ["Nb", 0.8749, 0.6643, 0.5456], ["O", 0.5965, 0.5504, 0.7937], ["O", 0.969, 0.8921, 0.0435], ["O", 0.7582, 0.0053, 0.4417], ["O", 0.5186, 0.9852, 0.9227], ["Nb", 0.6718, 0.9784, 0.8976], ["O", 0.0779, 0.8646, 0.4315], ["O", 0.9816, 0.7014, 0.6551], ["Nb", 0.2968, 0.4293, 0.6205], ["O", 0.2785, 0.9087, 0.2852], ["O", 0.1474, 0.0333, 0.1618], ["O", 0.3984, 0.2951, 0.8682], ["O", 0.0164, 0.6096, 0.4454], ["Nb", 0.7624, 0.1614, 0.4205], ["O", 0.0525, 0.3745, 0.5214], ["O", 0.8897, 0.6688, 0.0793], ["O", 0.2396, 0.6568, 0.3341], ["O", 0.8291, 0.2945, 0.8837], ["O", 0.1467, 0.8069, 0.7481], ["O", 0.8476, 0.782, 0.4421], ["O", 0.5942, 0.2257, 0.1657], ["O", 0.3252, 0.7242, 0.0259], ["O", 0.922, 0.1425, 0.0948], ["O", 0.1738, 0.6052, 0.9009], ["O", 0.7244, 0.0937, 0.7827], ["O", 0.1071, 0.1554, 0.5786], ["O", 0.5139, 0.9686, 0.5772]]}, "run_times": ["r²SCAN and HSE06 on the channel's crystal in our DFT code (8 atoms): 8 s on 16 vCPUs (Intel Xeon).", "melt and quench of the insulator on the channel with PET-MAD, 10 runs (271 atoms): 663 to 1,273 s each on 16 vCPUs (AMD EPYC, Intel Xeon).", "r²SCAN relaxation of the stack in our DFT code, 10 runs (367 atoms): 228 to 812 s each on 16 vCPUs (AMD EPYC).", "melt, quench and vibrations of the glass with PET-MAD, on its energy's gradient, 6 runs (98 atoms): 4,310 to 4,607 s each on 4 vCPUs (AMD EPYC).", "r²SCAN relaxation of the glass in our DFT code, 6 runs (98 atoms): 197 to 496 s each on 16 vCPUs (AMD EPYC, Intel Xeon).", "levels of the glass in our DFT code, once with HSE06 and twice with dielectric-dependent PBE0, 6 runs (98 atoms): 250 to 551 s each on 16 vCPUs (AMD EPYC, Intel Xeon)."]}